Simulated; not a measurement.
{"formula": "Bi3Te", "space_group": "Pmmn", "property": "Bader charges", "method": {"name": "r²SCAN+rVV10, with Bader's analysis of the density", "program": "our DFT code", "known_error": "In our tests on over 100 crystals, our DFT code's and VASP's mean charges of an element differed by 0.01 e in the median, and by about 0.3 e at most, in perchlorates, where our DFT code's match a calculation with all the electrons."}, "notes": ["Sites are numbered by element in the order of the structure's list, and are given only where an element's atoms differ by 0.05 e or more.", "A Bader charge is not an oxidation state: in a salt it's usually smaller, and in an alloy it also counts how the atoms share the space.", "Our own script averages the atoms' charges, and gives any maximum of the density on a bond between two like atoms of a non-metal or metalloid to those atoms.", "Electrons between the atoms, as in an electride, count as an atom's unless the density has a maximum there.", "The values leave out spin–orbit coupling."], "caution": "The crystal's structure or ground state is in some doubt; see the notes after the results.", "structure": {"origin_choice": 2, "cell": {"a": 4.575, "b": 6.436, "c": 9.111}, "sites": [["Bi", "2a", 0.25, 0.25, 0.124], ["Bi", "2a", 0.25, 0.25, 0.6281], ["Bi", "2b", 0.25, 0.75, 0.125], ["Te", "2b", 0.25, 0.75, 0.6248]], "relaxed_in": "r²SCAN+rVV10", "starting_structure": "a calculated one from the Alexandria database"}, "values": {"mean_charges_e": {"Bi": 0.15, "Te": -0.44}, "charges_of_unlike_sites_e": {"Bi1": 0.2, "Bi2": 0.36, "Bi3": -0.12}, "mean_basin_volumes_Å3": {"Bi": 32.7, "Te": 36.1}}, "ground_state": {"method": "r²SCAN+rVV10", "program": "our DFT code", "energy_above_hull_meV_per_atom": 104, "magnetic_order": "none"}, "notes_on_the_results": {"notes": ["The remaining notes are on the crystal's structure and ground state.", "Spin–orbit coupling takes the ground state's density of states at the Fermi level from 0.67 to 0.48 per eV per atom. So large a change may come from a sharp peak, and is then unreliable."]}, "run_times": {"this_property": ["Our DFT code, r²SCAN+rVV10 single point with Bader charges (8 atoms, 320 k-points): 34 s on 4 vCPUs (AMD EPYC)."]}}